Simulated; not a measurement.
{"film": "amorphous In–Ga–Zn oxide (In:Ga:Zn = 2:2:1)", "defect": "one added H", "method": "Plane-wave PAW DFT in VASP 6.6.1, with the potentials In_d, Ga_d_GW, Zn, O and H, at 450 eV, in a periodic amorphous cell of about 72 metal atoms, made self-consistent at the one k-point (¼, ¼, ¼). Each run begins with a rough one in PBEsol, which in a charged cell gives a BRMIX warning, as it starts from neutral atoms. Every run is a single point at a structure that r²SCAN relaxed in our DFT code, in a cell that a learned potential had quenched. A defect's structure is a minimum from a search about one site. It needn't be the lowest there, nor its charge the stable one. The cell has one defect for about 100 O, and a uniform background cancels any charge. Its O are matched to the perfect film's by the least movement, which also names any vacant site, and a distance from the defect is from the nearest of that site and its H. The O K edge is the absorption of X-rays by one O's 1s electron, in the dipole approximation, as the mean of three polarisations. The cell is made self-consistent, without spin, with a whole 1s electron or half of one taken from that O and from the cell, in the meta-GGA r²SCAN or LAK. With that density held, the empty levels are found at four special k-points. A line's energy is its level, plus the cost in total energy of the whole hole in the same functional, plus one constant for each method, which puts crystalline ZnO's highest peak at 537.6 eV, the median of seven published spectra, which span 1.1 eV. Lines are Gaussians, 1 eV wide at half height, and there are no vibrations or excitations of a second electron. Everything is for 528 to 548 eV. The edge is where the cross-section first reaches 0.25 Mb, the mean energy is weighted by it, and a peak is a maximum that stands out by 3% of the highest. An initial-state shift is the depth of r²SCAN's 1s level with no hole, less the mean in the perfect cell. For that, the levels of the half of the atoms that lie furthest from the defect are aligned with the perfect cell's. The O is the hydroxyl's, or at a vacancy the one within 4 Å whose level the vacancy changes most, up or down. It's compared with the O at the same site of the perfect film. A film's spectrum would be the mean over all its O. The initial-state shifts aren't corrected for the charged defect's periodic images or background. In, Ga and Zn count as bonded to O within 2.65, 2.35 and 2.5 Å, and to H within 2.45, 2.2 and 2.25, and H to O within 1.3.", "film's_making": "The film is modelled by 8 cubic, periodic and stoichiometric cells of 168 atoms, with no surface and no hydrogen of their own. A learned potential cooled each from a melt, at 10 K/ps from 1,900 to 700 K, at no pressure. r²SCAN relaxed the cells to zero pressure, though a cube keeps a shear stress of about 1 GPa, and aged them: it put a vacancy (neutral, and +2) or a proton at each O, or a hydride beside each metal atom, relaxed, undid that and relaxed again, and kept any form that was over 0.04 eV lower with no O–O or metal–metal bond. A wider search can still find lower ones. A sputtered or ALD film isn't made so, and its structure may differ.", "known_errors": "At three sites in r²SCAN with a whole hole, a 3×3×3 mesh in place of the four k-points changed the cross-section by 1% on average, and moved the edge and peaks by at most 0.1 eV, though a faint peak can come or go. No larger cell was tried, and no second code has repeated a spectrum.", "lab_check": "Six measured peaks of crystalline β-Ga₂O₃, In₂O₃ and Mg(OH)₂ were compared with our nearest ones. On the scale that we had fixed beforehand, from the highest peaks of ZnO and MgO, r²SCAN's with a whole hole were 1.0 eV off on average, or 30% of the peaks' spacing, which misses our bar of 15%. That matched different peaks of MgO, so after seeing the spectra we set the scale here on ZnO alone. On it the miss is 0.5 eV (15%) with a whole hole in either functional, which is no fresh test. Half a hole does as well on the oxides, but gives no separate first peak in the hydroxide. The heights weren't checked, and we found no measured spectrum of a film like these or of a defect.", "series": "O K edges: added H atoms in amorphous In–Ga–Zn oxide (In:Ga:Zn = 2:2:1)", "cell": {"name": "cell 2, site 139", "atoms_with_no_defect": "In28 Ga28 Zn14 O98", "side_Å": 12.9, "film's_density_g/cm³": 5.88}, "charge": "+1", "hydrogen_is": "a hydroxyl", "atoms_within_4_Å_of_the_defect_or_described_below,_by_their_numbers_in_this_cell,_xyz_in_Å": "H 168: 0.00 0.00 0.00; O 99: 0.10 -0.20 -0.98; O 78: 0.13 0.32 1.52; Zn 67: -0.37 -2.13 -1.12; In 27: 2.38 0.97 -0.62; In 2: -1.71 0.35 -2.04; O 125: -0.68 -2.59 0.74; Zn 63: 0.34 -1.70 2.19; Ga 34: -1.19 1.39 2.23; O 75: 1.23 2.72 -0.59; O 135: 3.12 -0.96 -0.81; O 160: -2.25 -1.74 -1.92; In 21: 1.76 1.05 2.83; O 92: -2.87 1.79 -1.06; Ga 38: 0.91 2.54 -2.42; O 139: -0.69 1.87 -3.04; O 118: 3.28 0.61 1.47; O 102: -1.30 3.17 1.79; O 111: 2.33 1.37 -2.79", "O": "atom 99", "is": "a hydroxyl's O", "neighbours_(and_how_many_O_each_metal_has)": "Zn at 1.99 Å (4 O), In at 2.17 Å (5 O), In at 2.59 Å (6 O); H at 1.010 Å", "from_the_defect_Å": 1.01, "in_the_perfect_film": "Zn at 1.89 Å (4 O), In at 2.05 Å (5 O), In at 2.07 Å (6 O)", "moved_from_there_Å": 0.28, "initial-state_shift_in_r²SCAN_eV": 0.44, "of_which_the_change_from_the_perfect_film_eV": 1.16, "absorption_in_the_perfect_film": {"cross-section_in_Mb_at_every_0.5_eV_from_528_eV": {"r²SCAN, whole hole": "0.00 0.00 0.00 0.00 0.02 0.07 0.20 0.42 0.56 0.58 0.54 0.54 0.61 0.72 0.75 0.70 0.71 0.78 0.84 0.76 0.74 0.76 0.61 0.45 0.40 0.45 0.48 0.48 0.53 0.57 0.51 0.43 0.39 0.35 0.33 0.31 0.30 0.31 0.35 0.38 0.38", "r²SCAN, half a hole": "0.00 0.00 0.00 0.02 0.06 0.13 0.27 0.42 0.54 0.56 0.48 0.51 0.65 0.76 0.75 0.76 0.83 0.93 0.92 0.85 0.90 0.94 0.77 0.58 0.54 0.58 0.59 0.63 0.70 0.68 0.61 0.52 0.45 0.42 0.38 0.36 0.35 0.38 0.40 0.42 0.44", "LAK, whole hole": "0.00 0.00 0.00 0.01 0.03 0.09 0.23 0.45 0.55 0.55 0.52 0.53 0.62 0.74 0.75 0.67 0.69 0.76 0.79 0.71 0.71 0.72 0.58 0.43 0.39 0.44 0.48 0.48 0.54 0.57 0.48 0.39 0.35 0.34 0.32 0.31 0.30 0.32 0.36 0.38 0.37"}, "peaks_in_eV_(and_Mb)": {"r²SCAN, whole hole": "532.4 (0.58), 534.9 (0.76), 536.9 (0.84), 538.3 (0.76), 542.4 (0.57)", "r²SCAN, half a hole": "532.3 (0.58), 536.7 (0.95), 538.3 (0.95), 542.1 (0.70)", "LAK, whole hole": "532.2 (0.56), 534.7 (0.77), 536.8 (0.80), 538.3 (0.73), 542.4 (0.57)"}, "edge_eV": {"r²SCAN, whole hole": 531.13, "r²SCAN, half a hole": 530.94, "LAK, whole hole": 531.04}, "mean_energy_eV": {"r²SCAN, whole hole": 538.57, "r²SCAN, half a hole": 538.77, "LAK, whole hole": 538.52}}, "absorption_with_the_defect": {"cross-section_in_Mb_at_every_0.5_eV_from_528_eV": {"r²SCAN, whole hole": "0.00 0.00 0.00 0.00 0.00 0.00 0.00 0.02 0.07 0.17 0.38 0.61 0.73 0.74 0.66 0.52 0.45 0.48 0.53 0.66 0.89 1.18 1.42 1.50 1.26 0.95 0.71 0.54 0.45 0.42 0.44 0.48 0.49 0.43 0.36 0.34 0.34 0.32 0.31 0.31 0.34", "r²SCAN, half a hole": "0.00 0.00 0.00 0.00 0.00 0.00 0.02 0.04 0.10 0.21 0.37 0.58 0.74 0.73 0.69 0.63 0.53 0.44 0.49 0.60 0.73 0.83 0.88 1.01 1.13 1.24 1.28 1.13 0.91 0.80 0.76 0.74 0.65 0.54 0.48 0.45 0.42 0.39 0.37 0.38 0.43", "LAK, whole hole": "0.00 0.00 0.00 0.00 0.00 0.00 0.00 0.03 0.07 0.17 0.37 0.62 0.74 0.76 0.66 0.51 0.45 0.51 0.53 0.63 0.84 1.14 1.40 1.45 1.20 0.91 0.71 0.54 0.45 0.43 0.44 0.47 0.48 0.43 0.35 0.33 0.34 0.32 0.30 0.31 0.33"}, "peaks_in_eV_(and_Mb)": {"r²SCAN, whole hole": "534.3 (0.75), 539.4 (1.50), 543.8 (0.49)", "r²SCAN, half a hole": "534.2 (0.75), 540.9 (1.29)", "LAK, whole hole": "534.3 (0.77), 539.3 (1.47), 543.8 (0.48)"}, "edge_eV": {"r²SCAN, whole hole": 532.72, "r²SCAN, half a hole": 532.64, "LAK, whole hole": 532.74}, "mean_energy_eV": {"r²SCAN, whole hole": 539.44, "r²SCAN, half a hole": 540.0, "LAK, whole hole": 539.43}}, "change_from_the_perfect_film_eV": {"edge": {"r²SCAN, whole hole": 1.59, "r²SCAN, half a hole": 1.7, "LAK, whole hole": 1.7}, "mean energy": {"r²SCAN, whole hole": 0.88, "r²SCAN, half a hole": 1.22, "LAK, whole hole": 0.91}}, "run_times": ["r²SCAN ground state, with core levels and field gradients, in VASP, 2 runs (168 to 169 atoms): 573 to 610 s each on 16 vCPUs (AMD EPYC, Intel Xeon).", "r²SCAN single point with a core hole, and its absorption at that density, in VASP, 2 runs (168 to 169 atoms): 1,761 to 2,162 s each on 16 vCPUs (AMD EPYC).", "r²SCAN single point with half a core hole, and its absorption at that density, in VASP, 2 runs (168 to 169 atoms): 1,658 to 1,947 s each on 16 vCPUs (AMD EPYC).", "LAK single point with a core hole, and its absorption at that density, in VASP, 2 runs (168 to 169 atoms): 1,870 to 2,055 s each on 16 vCPUs (AMD EPYC).", "LAK ground state, with core levels and field gradients, in VASP, 2 runs (168 to 169 atoms): 528 to 690 s each on 16 vCPUs (Intel Xeon)."]}